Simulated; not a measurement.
{"formula": "MnPtTeO6", "space_group": "P-31c", "property": "relaxed structure and formation energy", "method": {"name": "r²SCAN+U (U = 1.7 eV on Mn)", "program": "dft", "known_error": "On oxides and halides with a U in our tests, it missed measured formation enthalpies by 0.03 eV per atom and volumes by 1% on average. Its competing phases and elements may have used any of our builds. Put on one zero, their energies agreed within 0.13 meV per atom in nine of ten, but about one magnetic run in fifty ended in another state."}, "notes": ["A learned potential took the relaxation's first steps, and DFT finished it. No distortion of lower symmetry was looked for, except any that an order of spins or orbitals brings, so the crystal may be unstable against one.", "The values with spin–orbit coupling rest on a further run, with no atom moved and the spins started along c. All the others leave it out.", "The hull is built from a list of measured and predicted phases of these elements, in the same method. Most of those were relaxed by a learned potential and then loosely by DFT, which in a few left the potential's cell as it was.", "The energies of the metals with a U, and of O₂, F₂ and Cl₂, each have a shift that is fitted to measured formation enthalpies.", "The formation energy is relative to Mn's fitted energy, fcc Pt, trigonal Te and O₂'s fitted energy.", "Our list of phases has no other structure of this formula, so none was compared.", "In our tests on oxides of divalent Mn or Ni, the gap in r²SCAN with a U was mostly too narrow, by up to 1.8 eV.", "r²SCAN+U can choose the wrong magnetic order, or give one to a crystal that really has none."], "structure": {"cell": {"a": 5.168, "c": 9.218}, "sites": [["Mn", "2b", 0, 0, 0], ["Pt", "2c", "1/3", "2/3", 0.25], ["Te", "2d", "2/3", "1/3", 0.25], ["O", "12i", 0.0093, 0.3585, 0.6353]], "relaxed_in": "r²SCAN+U (U = 1.7 eV on Mn)", "before_relaxation": {"source": "a calculated one from the Alexandria database", "space_group": "P-31c", "cell": {"a": 5.231, "c": 9.375}, "sites": [["Mn", "2b", 0, 0, 0], ["Pt", "2c", "1/3", "2/3", 0.25], ["Te", "2d", "2/3", "1/3", 0.25], ["O", "12i", 0.0082, 0.3586, 0.6351]]}}, "values": {"formation_energy_eV_per_atom": -1.281, "energy_above_hull_meV_per_atom": 0, "band_gap_eV": 2.43, "gap_is_direct": false, "least_direct_gap_eV": 2.53, "density_g_per_cm3": 7.38, "volume_Å3_per_atom": 11.85, "magnetic_order": "antiferromagnetic", "kind_of_order_is_decided_in_this_method": true, "net_moment_μB_per_formula_unit": 0.0, "formation_energy_with_spin_orbit_eV_per_atom": -1.283, "band_gap_with_spin_orbit_eV": 2.41, "dimensions_of_bonding": 3, "is_polar": false, "nearest_neighbours_Å": {"Te–O": 1.95, "Pt–O": 2.01, "Mn–O": 2.21}, "neighbours": {"Mn": "6 O at 2.21 Å [MnO₆ octahedron]", "Pt": "6 O at 2.01 Å [PtO₆ octahedron, angles 81 to 95°]", "Te": "6 O at 1.95 Å [TeO₆ octahedron, angles 84 to 93°]", "O": "1 Te at 1.95 Å, 1 Pt at 2.01 Å and 1 Mn at 2.21 Å"}, "shortest_distances_of_other_pairs_Å": {"Mn–Pt": 3.77}, "lowest_mixture_of_other_formulas": [{"formula": "Mn2TeO6", "space_group": "P312", "share_of_atoms": 0.5, "formation_energy_eV_per_atom": -1.665, "structure_is_from": "our own calculations"}, {"formula": "PtO2", "space_group": "Pnnm", "share_of_atoms": 0.333, "formation_energy_eV_per_atom": -0.724, "structure_is_from": "the Materials Project"}, {"formula": "TeO2", "space_group": "P4_32_12", "share_of_atoms": 0.167, "formation_energy_eV_per_atom": -1.155, "structure_is_from": "the Materials Project"}], "energy_above_that_mixture_meV_per_atom": -14}, "notes_on_the_results": {"notes": ["Through its 6 O, Mn shares corners with 6 Pt and 6 Te. Through its 6 O, Pt shares edges with 3 Te, and corners with 6 Mn. Through its 6 O, Te shares edges with 3 Pt, and corners with 6 Mn.", "The relaxed crystal is itself among the listed phases, one from Alexandria.", "Occupations of the d shells' natural orbitals, out of 1 for each spin, with U = 1.7 eV on Mn: Mn, majority 1.00, 0.99 × 2, 0.98 × 2 and minority 0.08 × 2, 0.03, 0.02 × 2.", "The band gap is indirect, from L to Γ. The least direct gap lies at Γ."]}, "run_times": {"relaxation_and_ground_state": ["The learned potential PET-OMat, first guess at the structure, which DFT may not use (18 atoms): 9 s on 4 vCPUs (AMD EPYC).", "r²SCAN+U single point, 5 runs (18 atoms, spin-polarised): from 12 s (48 k-points, light settings) to 16 s (96 k-points, light settings) on 4 vCPUs (AMD EPYC), summing to 69 s.", "r²SCAN+U single point, 7 runs (spin-polarised): from 10 s (36 atoms, 24 k-points, light settings) to 81 s (72 atoms, 24 k-points, light settings) on 16 vCPUs, summing to 2.8 min.", "r²SCAN+U relaxation (18 atoms, 48 k-points, spin-polarised, 5 steps): 12 s on 16 vCPUs (AMD EPYC).", "r²SCAN+U single point with band energies, 3 runs (18 atoms, 196 k-points, spin-polarised): from 18 s (bands at 73 k-points) to 28 s (bands at 21 k-points) on 16 vCPUs, summing to 65 s.", "r²SCAN+U single point with band energies (18 atoms, 48 k-points, bands at 11 k-points, spin-polarised): 17 s on 4 vCPUs (AMD EPYC).", "r²SCAN+U+SOC single point with band energies (18 atoms, 48 k-points, bands at 11 k-points): 57 s on 16 vCPUs (AMD EPYC).", "Together these used 87 vCPU-minutes."]}}